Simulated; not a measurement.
{"formula": "Ba3Y2O6", "space_group": "I4/mmm", "property": "orbital make-up of the electronic states", "method": {"name": "r²SCAN, with Löwdin's projections of the states", "program": "our DFT code", "known_error": "In our tests on 61 crystals, our DFT code and VASP agreed within 0.05 eV on a centre and 1 point on a share nine times in ten, but another choice of orbitals often changes a share by 10 to 60% of itself, and typically moves a centre by 0.1 eV, or by 0.3 for an early metal's d and 0.7 for a metal's p."}, "notes": ["Our DFT code projects the states on free atoms' orbitals, made orthogonal by Löwdin's method, and our own script averages over energy, so counts and shares are approximate.", "A shell's centre is the mean energy of the middle 80% of its filled states, over all its element's atoms, and its marks are the means around their 10% and 90% points. Its count includes its share of the bonds, so a formally empty shell has one too.", "What a shell has below the lowest energy that is counted, as in the 2s bands of N, O and F, is left out, so its count can be short.", "Energies are from the valence-band top, and states are counted down to −12 eV, or −17 for Ba 5p. A shell may have gaps between its marks, so its centre is a mean and needn't be a level. Weight in a distant band can pull a mark far out, and the centre too.", "The shares of the highest filled and the lowest empty state are means over any states that are degenerate with them. Those within 0.3 eV can differ, since a flatter band nearby can outweigh that state.", "The rest of the states lies in shells that aren't named, such as most elements' outer s, or in no orbital, as between the atoms. Most metals' empty p shells aren't projected on, so their neighbours' counts and shares take in part of that weight.", "The empty d shell of Ba is projected on for the shares, and not for the counts.", "The d shells of Ba and Y are wide enough to take in part of the neighbours' states, so their weight in the filled states can be too high.", "These states are calculated without spin–orbit coupling, which would split Ba 5p.", "The remaining notes are on the crystal's structure and ground state.", "The gap in r²SCAN is typically 20 to 30% too narrow, by our tests."], "caution": "The crystal's structure or ground state is in some doubt; see the notes after the results.", "values": {"filled_shells": {"Ba 5p": {"electrons_per_atom": 5.9, "centre_eV": -11.08, "lower_mark_eV": -11.6, "upper_mark_eV": -10.2}, "Y 4d": {"electrons_per_atom": 1.4, "centre_eV": -1.81, "lower_mark_eV": -4.6, "upper_mark_eV": -1.0}, "O 2p": {"electrons_per_atom": 5.2, "centre_eV": -1.27, "lower_mark_eV": -2.2, "upper_mark_eV": -0.5}}, "shares_within_0.3_eV_of_the_valence_band_top_percent": {"O 2p": 94, "Ba 5d": 2, "Y 4d": 1, "the rest": 3}, "shares_within_0.3_eV_of_the_conduction_band_bottom_percent": {"Ba 5d": 57, "Y 4d": 27, "O 2p": 10, "the rest": 7}, "shares_of_the_highest_filled_state_percent": {"O 2p": 98, "Ba 5d": 1, "the rest": 1}, "shares_of_the_lowest_empty_state_percent": {"Ba 5d": 59, "Y 4d": 26, "O 2p": 9, "the rest": 5}}, "structure": {"cell": {"a": 4.374, "c": 21.475}, "sites": [["Ba", "2a", 0, 0, 0], ["Ba", "4e", 0, 0, 0.1828], ["Y", "4e", 0, 0, 0.3987], ["O", "4e", 0, 0, 0.3001], ["O", "8g", 0, 0.5, 0.0826]], "relaxed_in": "r²SCAN", "starting_structure": "a calculated one from the Materials Project"}, "ground_state": {"method": "r²SCAN", "program": "our DFT code", "energy_above_hull_meV_per_atom": 48, "magnetic_order": "none"}, "notes_on_the_results": {"notes": ["The highest energy at which Ba 5p holds most of the states is −10.13 eV, and the next band begins 7.45 eV above that.", "The remaining notes are on the crystal's structure and ground state.", "Learned potentials relaxed some other structures of this formula and put them higher, and DFT didn't calculate them, so one may still be lower."]}, "run_times": {"this_property": ["Our DFT code, r²SCAN single point with density of states, 2 runs (11 atoms, 6×6×6 k-mesh, 13×13×13 k-mesh for the density of states): 15 to 18 s each on 16 vCPUs (AMD EPYC).", "Of these, the runs added for the analysis of the shells (methods run: r²SCAN) used 4.0 vCPU-minutes.", "Of these, the runs added for the analysis of the band edges (methods run: r²SCAN) used 4.8 vCPU-minutes.", "A calculation may also rest on runs that weren't added for it."]}}